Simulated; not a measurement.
{"formula": "CaMg(AsO4)F", "space_group": "C2/c", "property": "relaxed structure and formation energy", "method": {"name": "r²SCAN", "program": "dft", "known_error": "On oxides and halides in our tests, it missed measured formation enthalpies by 0.07 eV per atom and volumes by 1% on average. Its competing phases and elements may have used one too. Put on one zero, their energies agreed within 0.13 meV per atom in nine of ten, but about one magnetic run in fifty ended in another state."}, "notes": ["A learned potential took the relaxation's first steps, and DFT finished it. No distortion of lower symmetry was looked for, except any that an order of spins or orbitals brings, so the crystal may be unstable against one.", "The hull is built from a list of measured and predicted phases of these elements, in the same method. Most of those were relaxed by a learned potential and then loosely by DFT, which in a few left the potential's cell as it was.", "A label such as O1 counts that element's sites, in the structure's order.", "The gap in r²SCAN is typically 20 to 30% too narrow, by our tests."], "caution": "Some of these results are doubtful; see the notes after them.", "structure": {"cell": {"a": 6.698, "b": 8.944, "c": 7.066, "beta": 113.42}, "sites": [["Ca", "4e", 0, 0.3322, 0.25], ["Mg", "4a", 0, 0, 0], ["As", "4e", 0, 0.6787, 0.25], ["O", "8f", 0.1133, 0.2152, 0.6203], ["O", "8f", 0.179, 0.438, 0.9231], ["F", "4e", 0, 0.0818, 0.25]], "relaxed_in": "r²SCAN", "before_relaxation": {"source": "a calculated one from the Materials Project", "space_group": "Cc", "cell": {"a": 6.799, "b": 9.055, "c": 7.207, "beta": 113.51}, "sites": [["Ca", "4a", 0, 0.1674, 0], ["Mg", "4a", 0.001, 0.4992, 0.742], ["As", "4a", 0, 0.179, 0.4931], ["O", "4a", 0.114, 0.286, 0.3632], ["O", "4a", 0.1801, 0.0609, 0.6643], ["O", "4a", 0.3225, 0.4394, 0.8196], ["O", "4a", 0.3859, 0.2142, 0.1222], ["F", "4a", 0.0024, 0.4177, 0.9929]]}}, "values": {"formation_energy_eV_per_atom": -2.732, "energy_above_hull_meV_per_atom": 0, "cohesive_energy_eV_per_atom": 5.09, "band_gap_eV": 5.11, "gap_is_direct": true, "least_direct_gap_eV": 5.11, "density_g_per_cm3": 3.8, "volume_Å3_per_atom": 12.14, "magnetic_order": "none", "dimensions_of_bonding": 3, "is_polar": false, "nearest_neighbours_Å": {"As–O": 1.69, "Mg–F": 1.91, "Ca–F": 2.24}, "neighbours": {"Ca": "1 F at 2.24 Å and 8 O (6 at 2.42 to 2.63 and 2 at 3.14 Å) [2 more O at 3.75 Å]", "Mg": "2 F at 1.91 Å and 4 O (2 at 2.07 and 2 at 2.12 Å) [MgF₂O₄ octahedron, angles 84 to 96°]", "As": "4 O at 1.69 Å [AsO₄ tetrahedron, angles 104 to 113°]", "O1": "1 As at 1.69 Å, 1 Mg at 2.12 Å and 2 Ca at 2.42 and 2.63 Å", "O2": "1 As at 1.69 Å, 1 Mg at 2.07 Å and 2 Ca at 2.45 and 3.14 Å", "F": "2 Mg at 1.91 Å (135° apart) and 1 Ca at 2.24 Å"}, "shortest_distances_of_other_pairs_Å": {"Ca–As": 3.1, "Ca–Mg": 3.45, "Mg–Mg": 3.53}, "lowest_mixture_of_other_formulas": [{"formula": "Mg2(AsO4)F", "space_group": "Cc", "share_of_atoms": 0.5, "formation_energy_eV_per_atom": -2.554, "structure_is_by_analogy": true}, {"formula": "Ca5(AsO4)3F", "space_group": "P-1", "share_of_atoms": 0.438, "formation_energy_eV_per_atom": -2.649, "structure_is_from": "the Materials Project"}, {"formula": "CaF2", "space_group": "Fm-3m", "share_of_atoms": 0.062, "formation_energy_eV_per_atom": -4.245, "structure_is_from": "the Materials Project"}], "energy_above_that_mixture_meV_per_atom": -30}, "measured": ["Measured at an unlisted temperature: a = 6.681 Å, b = 8.950 Å, c = 7.047 Å and β = 113.10° (Bermanec, Neues Jahrbuch für Mineralogie, Monatshefte, page 289, 1994; COD 9011750). The relaxed volume is 0.2% larger. In the measured cell, the relaxed fractional coordinates put every atom within 0.02 Å of its measured place.", "Measured: density 3.7 g/cm³ (tilasite).", "Measured: density 3.77 g/cm³ (tilasite, single crystal).", "Measured: volume 12.11 Å³/atom (diffraction)."], "notes_on_the_results": {"notes": ["In a separate calculation of its elastic constants at 0 K, a strain lowered the structure's energy, so it came out mechanically unstable. These values are for it undistorted.", "The crystal's relaxation began in space group Cc with 16 atoms in the primitive cell, and ended within 0.03 Å of the higher symmetry of space group C2/c.", "The formation energy is relative to fcc Ca, hcp Mg, black As (not its usual form), O₂ molecules and F₂ molecules.", "No other structure of this formula was found to lie lower.", "The relaxed crystal is itself among the listed phases, one from the Materials Project, and the Materials Project or the COD lists a sample in its space group.", "No moments survive from a start with parallel spins.", "The band gap is direct, at Γ."]}, "run_times": {"relaxation_and_ground_state": ["The learned potential PET-MAD, first guess at the structure, which DFT may not use (16 atoms): 12 s on 4 vCPUs (AMD EPYC).", "r²SCAN single point (16 atoms, 48 k-points, spin-polarised): 22 s on 4 vCPUs (AMD EPYC).", "r²SCAN single point (16 atoms, 245 k-points): 7 s on 16 vCPUs (AMD EPYC).", "r²SCAN relaxation (16 atoms, 48 k-points, 7 steps): 10 s on 16 vCPUs (AMD EPYC).", "r²SCAN single point with band energies (16 atoms, 48 k-points, bands at 107 k-points): 9 s on 16 vCPUs (AMD EPYC).", "r²SCAN single point with band energies (16 atoms, 48 k-points, bands at 5 k-points): 7 s on 4 vCPUs (Intel Xeon).", "Together these used 9.7 vCPU-minutes."]}}